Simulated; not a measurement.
{"molecule": "MoCp2Me", "what": "How bis(cyclopentadienyl)(methyl)molybdenum ionises, takes up an electron and breaks into ions, in the gas", "formula": "C11H13Mo", "ligands": {"Cp": "cyclopentadienyl", "Me": "methyl"}, "about": "Each species is calculated as one molecule in vacuum, in its lowest form found. Molecules are chosen to fill series, and some have never been made.", "series": ["The ions of MCp2Me, in the gas", "The ions of MoMeX2, in the gas", "The ions of MoCp2X, in the gas", "The ions of MoCpₙMe, in the gas", "The ions of MoCp₃₋ₙMeₙ, in the gas", "The ions of MoCp2Meₙ, in the gas", "Ions by the loss of Cp from MCp2Me, in the gas", "Ions by the loss of X from MoMeX2, in the gas", "Ions by the loss of Cp from MoCp2X, in the gas", "Ions by the loss of Cp from MoCp2Meₙ, in the gas", "Ions by the loss of Me from MCp2Me, in the gas", "Ions by the loss of Me from MoMeX2, in the gas", "Ions by the loss of X from MoCp2X, in the gas", "Ions by the loss of Me from MoCpₙMe, in the gas", "Ions by the loss of Me from MoCp₃₋ₙMeₙ, in the gas"], "method": {"program": "PySCF 2.15.1, with density fitting. Our own code converges most of its orbitals, by direct minimisation, moves the atoms, and does some of its sums in a faster order.", "structures": "Relaxed in ωB97X-D3(BJ) and def2-TZVP (def2-SVP on C and H past 12 atoms), with core potentials beyond Kr, and with diffuse s and p functions for an anion. Differences of its forces gave the harmonic vibrations. Hirshfeld's charges and spins rest on spherical, spin-restricted Hartree–Fock atoms in their ground configurations, with fractional fillings.", "search": "A neutral's shapes, conformers and spins were searched with the learned potential OrbMol-v2, and then with DFT. Each ion was relaxed in its likely spins, first in def2-SVP, from the neutral's structure, from forms that the potential proposed and, with up to 8 atoms, from stretched and bent ones. It's the lowest form that any start reached, even if its bonds changed. Other isomers weren't searched for, and may lie lower.", "energies": "Differences of single points on those structures, with all electrons and scalar relativity (X2C), in x2c-TZVPPall with diffuse s, p and d functions (on H, x2c-TZVPall with a diffuse s). Each electronic state is the lowest found in ωB97X-D3(BJ), and the other methods start from it. Open shells are unrestricted, and so is a singlet where that was found to lower it. The main method is ωB97M-V, whose VV10 term is added after convergence, and B2GP-PLYP is a double hybrid. Each species has the spin that is lowest in ωB97M-V, unless all three other functionals put another lower. PBE0, and r²SCAN more so, tend to spread a hole or an extra electron too widely, which makes such ions too stable. An anion counts only if it holds its electron, in ωB97M-V and at its own structure, since the energy of one that doesn't depends on the basis.", "shared_terms": "Every method's value includes the same spin–orbit shift, from two-component X2C with Boettger's screening, in a split-valence basis, with 30% exact and 70% non-collinear Slater exchange, whose spin part is scaled where a transition metal's spin would otherwise change. In tests that scaling itself lowered a state by up to 0.14 eV (2% of an ionisation energy), and which states had it isn't recorded. The shift can also miss much of a degenerate level's lowering, which matters most in small radicals of heavy metals. Adiabatic values and thresholds are for 0 K, with the same unscaled zero-point energies. Vertical ones have none. An affinity is positive where the anion lies below the neutral.", "neutrals_whose_search_was_refined_in_PBE0-D3(BJ)_in_dft": ["Cp", "MoCp2", "CH3"]}, "checks_against_measurements": ["On 24 measured vertical ionisation energies of transition metals' compounds (d⁰ and d¹⁰ halides and oxides, metallocenes and two carbonyls), ωB97M-V is off by a mean of 0.22 eV (2.3%), which passes the limit of 5% that was set beforehand, as do its trends. It had no case like this one, so this counts as unchecked.", "On 23 measured adiabatic ionisation energies of transition metals' compounds (small oxides, carbonyls, Cp compounds and three monofluorides), ωB97M-V is off by a mean of 0.22 eV (2.9%), which passes the limit of 5% that was set beforehand, as do its trends. It had no case like this one, so this counts as unchecked.", "On 36 measured adiabatic electron affinities of transition metals' compounds (mostly oxides and carbonyls, with only two halides), ωB97M-V is off by a mean of 0.20 eV (9.8%), which passes the limit of 12% that was set beforehand, as do its trends. It had no case like this one, so this counts as unchecked.", "On 14 measured vertical detachment energies (two thirds of them of metal halides' closed-shell anions), ωB97M-V is off by a mean of 0.13 eV (2.7%), but that is too few to judge. It gave no value for 1 more. Its mean signed error is -2.0%, and its largest is 0.22 eV. Its differences between related molecules are 17% off, and 5 of the 5 that are clearly not zero have the right sign. The other methods' mean errors are PBE0-D3(BJ) 11.1% on 14, r²SCAN-D4 15.0% on 14, B2GP-PLYP-D3(BJ) 5.4% on 14, CCSD(T) 1.2% on 14.", "On 16 measured thresholds of dissociative ionisation (of halomethanes, three hydrides and three carbonyls), ωB97M-V is off by a mean of 0.25 eV (2.1%), which passes the limit of 3% that was set beforehand, as do its trends. It had no case like this one, so this counts as unchecked.", "Vertical affinities and the other thresholds have no check of their own."], "check_of_the_search": "120 of these molecules, of up to 25 atoms, were drawn at random and calculated again from other starts, with twice the search. Of 63 main-group ones, 59 kept their ionisation energies and adiabatic affinity within 0.05 eV (about 0.5% of an ionisation energy), and in 1 a value changed by over 0.2 eV or only one search found the ion. Of 57 with a transition metal, 54 kept their ionisation energies and adiabatic affinity within 0.05 eV (about 0.5% of an ionisation energy), and in none a value changed by over 0.2 eV or only one search found the ion.", "check_in_a_second_code": "Psi4 1.11 repeated ωB97M-V's single points for 56 small molecules drawn at random, from its own first guess and with no search for the electronic state. Of 99 adiabatic ionisation energies and affinities, 88 agree within 0.02 eV (about 0.2% of an ionisation energy, or 1% of an affinity), and 9 differ by over 0.1 eV. In 8 of those Psi4's total energies are the higher, as they would be if it stopped in a higher state. The median difference is 0.3 meV. ", "doubts": ["Some of these results are doubtful; see the notes after them."], "ionisation": {"vertical_ionisation_energy": {"eV": {"ωB97M-V": 5.95, "PBE0-D3(BJ)": 5.84, "r²SCAN-D4": 5.86, "B2GP-PLYP-D3(BJ)": 5.95}, "agreement": "They agree on its sign, and span 0.11 eV (2% of ωB97M-V's).", "of_which_eV": {"spin–orbit": 0.0}}, "adiabatic_ionisation_energy": {"eV": {"ωB97M-V": 5.86, "PBE0-D3(BJ)": 5.76, "r²SCAN-D4": 5.76, "B2GP-PLYP-D3(BJ)": 5.86}, "agreement": "They agree on its sign, and span 0.10 eV (2% of ωB97M-V's).", "of_which_eV": {"zero-point": 0.05, "spin–orbit": 0.0}}, "the_ion's_relaxation_from_the_neutral's_structure_in_ωB97M-V_eV": -0.14, "the_orbital_that_is_emptied_in_ωB97M-V": {"percent_on": {"Mo 4d": 78, "C 2p": 16}, "rms_radius_Å": 1.6, "without_that_electron_it_is_a": "triplet"}}, "attachment": {"vertical_electron_affinity": {"eV": {"ωB97M-V": 0.42, "PBE0-D3(BJ)": 0.41, "r²SCAN-D4": 0.44, "B2GP-PLYP-D3(BJ)": 0.62}, "agreement": "They agree on its sign, and span 0.21 eV (50% of ωB97M-V's).", "of_which_eV": {"spin–orbit": 0.0}}, "adiabatic_electron_affinity": {"eV": {"ωB97M-V": 0.65, "PBE0-D3(BJ)": 0.66, "r²SCAN-D4": 0.69, "B2GP-PLYP-D3(BJ)": 0.88}, "agreement": "They agree on its sign, and span 0.23 eV (35% of ωB97M-V's).", "of_which_eV": {"zero-point": 0.1, "spin–orbit": 0.0}}, "anion's_vertical_detachment_energy": {"eV": {"ωB97M-V": 0.8, "PBE0-D3(BJ)": 0.77, "r²SCAN-D4": 0.8, "B2GP-PLYP-D3(BJ)": 0.99}, "agreement": "They agree on its sign, and span 0.22 eV (27% of ωB97M-V's).", "of_which_eV": {"spin–orbit": 0.0}}, "the_ion's_relaxation_from_the_neutral's_structure_in_ωB97M-V_eV": -0.13, "the_extra_electron's_orbital_in_the_relaxed_anion_in_ωB97M-V": {"percent_on": {"Mo 4d": 78, "C 2p": 15}, "rms_radius_Å": 1.6, "without_that_electron_it_is_a": "doublet"}}, "breaking": {"a_threshold_is": "The least energy that an electron has to bring, for two parts at rest in their lowest forms. An ion can appear later than that, since no barrier or rate of breaking is calculated, and attachment happens only at the molecule's resonances, which aren't calculated either. A negative threshold means that the step gives out energy. To break a bond into neutrals or an ion pair, an electron usually has to excite the molecule first, which can take several eV more than the energy given. Only the breaks that are listed were calculated, and another, such as one within a ligand or the loss of H2 or HX, may need less.", "breaks": [{"parts": [{"species": "MoCpMe", "name": "(cyclopentadienyl)(methyl)molybdenum", "spins": {"MoCpMe": "triplet", "MoCpMe⁺": "quartet", "MoCpMe⁻": "doublet"}, "in_ωB97M-V_eV": {"adiabatic ionisation energy": 6.16}}, {"species": "Cp", "name": "cyclopentadienyl radical", "spins": {"Cp": "doublet", "Cp⁺": "triplet", "Cp⁻": "singlet"}, "in_ωB97M-V_eV": {"adiabatic ionisation energy": 8.32, "adiabatic electron affinity": 1.78}}], "thresholds": [{"bond dissociation energy at 0 K": "MoCp2Me → MoCpMe + Cp", "eV": {"ωB97M-V": 4.2, "PBE0-D3(BJ)": 4.06, "r²SCAN-D4": 3.98, "B2GP-PLYP-D3(BJ)": 4.44}, "agreement": "They agree on its sign, and span 0.46 eV (11% of ωB97M-V's).", "of_which_eV": {"zero-point": -0.31, "spin–orbit": 0.0}}, {"dissociative ionisation": "e⁻ + MoCp2Me → MoCpMe⁺ + Cp + 2 e⁻", "eV": {"ωB97M-V": 10.35, "PBE0-D3(BJ)": 10.12, "r²SCAN-D4": 10.04, "B2GP-PLYP-D3(BJ)": 10.62}, "agreement": "They agree on its sign, and span 0.58 eV (6% of ωB97M-V's).", "of_which_eV": {"zero-point": -0.27, "spin–orbit": 0.0}, "dissociation_energy_of_MoCp2Me⁺_into_these_in_ωB97M-V_eV": 4.5}, {"dissociative ionisation": "e⁻ + MoCp2Me → MoCpMe + Cp⁺ + 2 e⁻", "eV": {"ωB97M-V": 12.51, "PBE0-D3(BJ)": 12.3, "r²SCAN-D4": 12.18, "B2GP-PLYP-D3(BJ)": 12.62}, "agreement": "They agree on its sign, and span 0.44 eV (4% of ωB97M-V's).", "of_which_eV": {"zero-point": -0.23, "spin–orbit": 0.0}, "dissociation_energy_of_MoCp2Me⁺_into_these_in_ωB97M-V_eV": 6.66}, {"dissociative attachment": "e⁻ + MoCp2Me → MoCpMe⁻ + Cp", "eV": {"ωB97M-V": 3.68, "PBE0-D3(BJ)": 3.7, "r²SCAN-D4": 3.56, "B2GP-PLYP-D3(BJ)": 3.8}, "agreement": "They agree on its sign, and span 0.24 eV (7% of ωB97M-V's).", "of_which_eV": {"zero-point": -0.23, "spin–orbit": 0.0}, "dissociation_energy_of_MoCp2Me⁻_into_these_in_ωB97M-V_eV": 4.33}, {"dissociative attachment": "e⁻ + MoCp2Me → MoCpMe + Cp⁻", "eV": {"ωB97M-V": 2.41, "PBE0-D3(BJ)": 2.33, "r²SCAN-D4": 2.29, "B2GP-PLYP-D3(BJ)": 2.6}, "agreement": "They agree on its sign, and span 0.31 eV (13% of ωB97M-V's).", "of_which_eV": {"zero-point": -0.31, "spin–orbit": 0.0}, "dissociation_energy_of_MoCp2Me⁻_into_these_in_ωB97M-V_eV": 3.06}, {"ion pair": "e⁻ + MoCp2Me → MoCpMe⁺ + Cp⁻ + e⁻", "eV": {"ωB97M-V": 8.57, "PBE0-D3(BJ)": 8.39, "r²SCAN-D4": 8.35, "B2GP-PLYP-D3(BJ)": 8.79}, "agreement": "They agree on its sign, and span 0.44 eV (5% of ωB97M-V's).", "of_which_eV": {"zero-point": -0.27, "spin–orbit": 0.0}}]}, {"parts": [{"species": "MoCp2", "name": "bis(cyclopentadienyl)molybdenum", "spins": {"MoCp2": "triplet", "MoCp2⁺": "quartet", "MoCp2⁻": "doublet"}, "in_ωB97M-V_eV": {"adiabatic ionisation energy": 5.86, "adiabatic electron affinity": 0.45}}, {"species": "CH3", "name": "methyl radical", "spins": {"CH3": "doublet", "CH3⁺": "singlet", "CH3⁻": "singlet"}, "in_ωB97M-V_eV": {"adiabatic ionisation energy": 9.74, "adiabatic electron affinity": 0.05}}], "thresholds": [{"bond dissociation energy at 0 K": "MoCp2Me → MoCp2 + CH3", "eV": {"ωB97M-V": 1.8, "PBE0-D3(BJ)": 1.73, "r²SCAN-D4": 1.67, "B2GP-PLYP-D3(BJ)": 1.9}, "agreement": "They agree on its sign, and span 0.23 eV (13% of ωB97M-V's).", "of_which_eV": {"zero-point": -0.25, "spin–orbit": 0.0}}, {"dissociative ionisation": "e⁻ + MoCp2Me → MoCp2⁺ + CH3 + 2 e⁻", "eV": {"ωB97M-V": 7.66, "PBE0-D3(BJ)": 7.53, "r²SCAN-D4": 7.51, "B2GP-PLYP-D3(BJ)": 7.81}, "agreement": "They agree on its sign, and span 0.30 eV (4% of ωB97M-V's).", "of_which_eV": {"zero-point": -0.18, "spin–orbit": 0.01}, "dissociation_energy_of_MoCp2Me⁺_into_these_in_ωB97M-V_eV": 1.8}, {"dissociative ionisation": "e⁻ + MoCp2Me → MoCp2 + CH3⁺ + 2 e⁻", "eV": {"ωB97M-V": 11.53, "PBE0-D3(BJ)": 11.72, "r²SCAN-D4": 11.82, "B2GP-PLYP-D3(BJ)": 11.68}, "agreement": "They agree on its sign, and span 0.29 eV (3% of ωB97M-V's).", "of_which_eV": {"zero-point": -0.2, "spin–orbit": 0.0}, "dissociation_energy_of_MoCp2Me⁺_into_these_in_ωB97M-V_eV": 5.68}, {"dissociative attachment": "e⁻ + MoCp2Me → MoCp2⁻ + CH3", "eV": {"ωB97M-V": 1.34, "PBE0-D3(BJ)": 1.24, "r²SCAN-D4": 1.17, "B2GP-PLYP-D3(BJ)": 1.14}, "agreement": "They agree on its sign, and span 0.20 eV (15% of ωB97M-V's).", "of_which_eV": {"zero-point": -0.35, "spin–orbit": 0.0}, "dissociation_energy_of_MoCp2Me⁻_into_these_in_ωB97M-V_eV": 1.99}, {"dissociative attachment": "e⁻ + MoCp2Me → MoCp2 + CH3⁻", "eV": {"ωB97M-V": 1.74, "PBE0-D3(BJ)": 1.8, "r²SCAN-D4": 1.8, "B2GP-PLYP-D3(BJ)": 1.95}, "agreement": "They agree on its sign, and span 0.21 eV (12% of ωB97M-V's).", "of_which_eV": {"zero-point": -0.28, "spin–orbit": 0.0}, "dissociation_energy_of_MoCp2Me⁻_into_these_in_ωB97M-V_eV": 2.39}, {"ion pair": "e⁻ + MoCp2Me → MoCp2⁺ + CH3⁻ + e⁻", "eV": {"ωB97M-V": 7.6, "PBE0-D3(BJ)": 7.61, "r²SCAN-D4": 7.64, "B2GP-PLYP-D3(BJ)": 7.85}, "agreement": "They agree on its sign, and span 0.25 eV (3% of ωB97M-V's).", "of_which_eV": {"zero-point": -0.21, "spin–orbit": 0.01}}]}], "notes": ["In ωB97M-V the lowest dissociative ionisation here is e⁻ + MoCp2Me → MoCp2⁺ + CH3 + 2 e⁻, at 7.66 eV. It's the lowest in the other methods too.", "In ωB97M-V the lowest dissociative attachment here is e⁻ + MoCp2Me → MoCp2⁻ + CH3, at 1.34 eV. It's the lowest in the other methods too."]}, "structures": [{"species": "MoCp2Me", "spin": "doublet", "⟨S²⟩_in_ωB97M-V": 0.76, "spins_relaxed": ["doublet", "quartet"], "starts_relaxed": {"by the learned potential": 38, "by DFT": 2}, "in_ωB97X-D3(BJ)": {"parts": [{"part": "Mo", "count": 1, "Hirshfeld_charge_e": 0.41, "Hirshfeld_spin": 0.79}, {"part": "Cp", "count": 2, "distances_Å": {"Mo–C": [2.244, 2.265, 2.31, 2.312, 2.339]}, "Hirshfeld_charge_e": -0.09, "Hirshfeld_spin": 0.09}, {"part": "Me", "count": 1, "distances_Å": {"Mo–C": 2.222}, "Hirshfeld_charge_e": -0.24, "Hirshfeld_spin": 0.03}], "angles_degrees": {"C–Mo–Cp": [106], "Cp–Mo–Cp": [148]}, "zero_point_energy_eV": 5.644, "atoms_Å": "Mo 0.000 0.000 0.000; C 1.152 2.005 0.015; C 1.984 0.939 -0.467; C 2.187 -0.011 0.588; C 1.471 0.472 1.717; C 0.846 1.705 1.360; H 0.847 2.893 -0.535; H 2.425 0.884 -1.460; H 2.821 -0.896 0.554; H 1.388 -0.025 2.683; H 0.205 2.300 2.006; C 0.103 -0.667 -2.140; C -1.130 0.057 -2.017; C -1.941 -0.671 -1.120; C -1.230 -1.830 -0.685; C 0.042 -1.841 -1.319; H 0.934 -0.390 -2.786; H -1.405 0.971 -2.540; H -2.932 -0.373 -0.785; H -1.593 -2.565 0.033; H 0.796 -2.623 -1.244; C -1.617 0.351 1.484; H -2.333 -0.485 1.518; H -1.221 0.458 2.506; H -2.192 1.266 1.257"}}, {"species": "MoCp2Me⁺", "spin": "triplet", "⟨S²⟩_in_ωB97M-V": 2.02, "spins_relaxed": ["singlet", "triplet"], "electronic_energies_of_other_low_spins_over_this_one_eV": {"singlet": {"ωB97M-V": 0.1, "PBE0-D3(BJ)": 0.2, "r²SCAN-D4": 0.2, "B2GP-PLYP-D3(BJ)": -0.06}}, "starts_relaxed": {"by the learned potential": 52, "by DFT": 4}, "in_ωB97X-D3(BJ)": {"parts": [{"part": "Mo", "count": 1, "Hirshfeld_charge_e": 0.61, "Hirshfeld_spin": 1.66}, {"part": "Cp", "count": 1, "distances_Å": {"Mo–C": [2.298, 2.299, 2.325, 2.325, 2.331]}, "Hirshfeld_charge_e": 0.25, "Hirshfeld_spin": 0.15}, {"part": "Cp", "count": 1, "distances_Å": {"Mo–C": [2.31, 2.317, 2.317, 2.321, 2.321]}, "Hirshfeld_charge_e": 0.25, "Hirshfeld_spin": 0.14}, {"part": "Me", "count": 1, "distances_Å": {"Mo–C": 2.182}, "Hirshfeld_charge_e": -0.12, "Hirshfeld_spin": 0.06}], "angles_degrees": {"C–Mo–Cp": [106, 107], "Cp–Mo–Cp": [147]}, "zero_point_energy_eV": 5.692, "atoms_Å": "Mo 0.000 0.000 0.000; C -0.213 1.493 -1.735; C -1.065 1.947 -0.693; C -0.244 2.280 0.422; C 1.114 2.039 0.072; C 1.135 1.550 -1.262; H -0.531 1.161 -2.723; H -2.152 2.020 -0.733; H -0.595 2.674 1.374; H 1.980 2.194 0.716; H 2.024 1.272 -1.828; C -0.739 -2.185 0.219; C -0.712 -1.878 -1.164; C 0.641 -1.613 -1.524; C 1.453 -1.773 -0.365; C 0.603 -2.120 0.715; H -1.626 -2.429 0.803; H -1.574 -1.836 -1.830; H 0.995 -1.341 -2.519; H 2.534 -1.635 -0.314; H 0.916 -2.304 1.742; C -0.752 0.118 2.045; H -0.054 0.692 2.676; H -1.725 0.636 2.061; H -0.892 -0.862 2.514"}}, {"species": "MoCp2Me⁻", "spin": "singlet", "spins_relaxed": ["singlet", "triplet"], "starts_relaxed": {"by the learned potential": 54, "by DFT": 4}, "in_ωB97X-D3(BJ)": {"parts": [{"part": "Mo", "count": 1, "Hirshfeld_charge_e": 0.35}, {"part": "Cp", "count": 2, "distances_Å": {"Mo–C": [2.213, 2.229, 2.286, 2.304, 2.317]}, "Hirshfeld_charge_e": -0.51}, {"part": "Me", "count": 1, "distances_Å": {"Mo–C": 2.271}, "Hirshfeld_charge_e": -0.34}], "angles_degrees": {"C–Mo–Cp": [106], "Cp–Mo–Cp": [148]}, "zero_point_energy_eV": 5.54, "atoms_Å": "Mo 0.000 0.000 0.000; C 2.144 0.557 -0.254; C 2.014 -0.371 0.840; C 1.265 0.273 1.884; C 0.938 1.580 1.391; C 1.478 1.782 0.094; H 2.681 0.375 -1.185; H 2.464 -1.362 0.898; H 1.046 -0.126 2.873; H 0.334 2.314 1.922; H 1.442 2.698 -0.494; C 0.075 -2.031 -0.876; C 0.243 -1.073 -1.938; C -0.973 -0.319 -2.079; C -1.860 -0.817 -1.090; C -1.252 -1.881 -0.345; H 0.800 -2.786 -0.572; H 1.132 -0.954 -2.556; H -1.188 0.444 -2.826; H -2.857 -0.419 -0.909; H -1.724 -2.496 0.420; C -1.763 0.973 1.052; H -2.641 0.305 1.108; H -1.532 1.241 2.099; H -2.095 1.904 0.545"}}], "notes_on_the_results": {"doubts": ["The methods disagree on the spin of MoCp2Me⁺: the singlet is lower in B2GP-PLYP-D3(BJ), by up to 0.06 eV. The relaxed MoCp2Me⁺ is taken as the triplet in every method."]}, "run_times": ["search over shapes, conformers and spins, with the learned potential OrbMol-v2, 2 runs (15 to 25 atoms): 104 to 205 s each on 4 vCPUs (AMD EPYC).", "ωB97X-D3(BJ) relaxations of a neutral species, with its vibrations, and its single points in four functionals and with spin–orbit coupling, and its ions at that structure, its Hartree–Fock orbitals and its dipole in small fields, in PySCF, 2 runs (21 to 25 atoms): 2,589 to 3,183 s each on 16 vCPUs (AMD EPYC).", "search over the ions' shapes, conformers and spins, with the learned potential OrbMol-v2, 5 runs (4 to 25 atoms): 24 to 529 s each on 4 vCPUs (AMD EPYC, Intel Xeon).", "ωB97X-D3(BJ) relaxations of a cation, with its vibrations, and its single points in four functionals and with spin–orbit coupling, in PySCF, 2 runs (21 to 25 atoms): 1,775 to 2,432 s each on 16 vCPUs (AMD EPYC).", "ωB97X-D3(BJ) relaxations of an anion, with its vibrations, and its single points in four functionals and with spin–orbit coupling, in PySCF, 2 runs (21 to 25 atoms): 2,274 to 2,529 s each on 16 vCPUs (AMD EPYC, Intel Xeon).", "ωB97X-D3(BJ) relaxations of a neutral species, with its vibrations, and its single points in four functionals and with spin–orbit coupling, and its ions at that structure, its Hartree–Fock orbitals and its dipole in small fields, in PySCF (15 atoms): 2,011 s on 8 vCPUs (Intel Xeon).", "ωB97X-D3(BJ) relaxations of a cation, with its vibrations, and its single points in four functionals and with spin–orbit coupling, in PySCF (15 atoms): 1,151 s on 8 vCPUs (AMD EPYC).", "ωB97X-D3(BJ) relaxations of an anion, with its vibrations, and its single points in four functionals and with spin–orbit coupling, in PySCF (15 atoms): 2,039 s on 8 vCPUs (AMD EPYC).", "ωB97X-D3(BJ) relaxations of a neutral species, with its vibrations, and its single points in four functionals and with spin–orbit coupling, and its ions at that structure, its Hartree–Fock orbitals and its dipole in small fields, in PySCF, 2 runs (4 to 10 atoms): 35 to 519 s each on 4 vCPUs (AMD EPYC).", "ωB97X-D3(BJ) relaxations of a cation, with its vibrations, and its single points in four functionals and with spin–orbit coupling, in PySCF, 2 runs (4 to 10 atoms): 17 to 537 s each on 4 vCPUs (AMD EPYC).", "ωB97X-D3(BJ) relaxations of an anion, with its vibrations, and its single points in four functionals and with spin–orbit coupling, in PySCF, 2 runs (4 to 10 atoms): 29 to 441 s each on 4 vCPUs (AMD EPYC)."]}